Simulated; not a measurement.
{"material": "amorphous SiO₂/largely crystalline HfO₂ with an oxide layer of 75% Be and 25% Th", "family": "dipole layers between amorphous silica and largely crystalline hafnia", "design": {"dopant": "Be", "codopant": "Th", "share": 25}, "added_cations_1e14_per_cm2": {"Be": 5.44, "Th": 1.81}, "method": "Learned potentials made this structure. NEP89 quenched the two films, and PET-MAD relaxed them, and then, with every mass set to 25 u, melted the middle of the stack at 5000 K, held it at 3200 K for 4.5 ps, cooled it to 1400 K in 9 ps and then to 100 K, and relaxed it. r²SCAN at 500 eV (PAW, Γ point, dipole correction) then relaxed it for up to 12 steps, towards 0.12 eV/Å. Atoms tagged 0 stayed where the potentials put them, and those tagged 2 moved as one body. The undoped stacks' and crystalline oxides' values were calculated beforehand in the DFT code, with the same PAW files. A threshold shift is the vacuum step of a blank, which is the same stack with a layer of HfO₂, less this stack's.", "check_against_measurements": "This method missed its check: for six elements, differences between mean shifts were 0.32 V off, where 0.25 was allowed and predicting no change gives 0.44. That supports a large change's direction, and not its size. The other quantities are unchecked. No measured shift was compared for Be. No measured shift was compared for Th.", "limits": "There is no silicon channel, gate metal or fixed charge, and the layer was put at the interface by hand. The potentials have no explicit long-range electrostatics. PET-MAD's energies favour large dipoles more than r²SCAN's do, so it probably exaggerates differences between layers. The slab's free faces can set its gap. The melt's height is fixed by an assumed volume for each oxide, which the added thickness mostly repeats.", "note": "This is one small glass. Its step scatters from glass to glass by 0.6 to 1.2 V, depending on the layer, so only the mean of many is a prediction. A state's shares are as the DFT code divides it among the atoms, and another division would give other shares.", "zero_of_the_shifts": "The blank only adds HfO₂ to HfO₂, which should shift nothing, yet its vacuum step lies 0.26 ± 0.05 V from that of the stack with no layer, for an unknown cause. So the zero of these shifts is unsure by about that much, and those from the blank were mostly more negative than the measured ones. This layer's mean shift is negative from the blank and positive from the stack with no layer, so the calculation doesn't show which way it moves a threshold.", "threshold_shift_of_all_cells_V": {"mean": -0.109, "standard_error": 0.065, "cells": 127, "mean_from_the_stack_with_no_layer": 0.157}, "r2SCAN": {"vacuum_step_hafnia_less_silica_eV": 0.692, "slab_gap_eV": 3.366, "highest_filled_state_shares": {"O": 0.96, "Si": 0.0, "Hf": 0.04, "Be": 0.0, "Th": 0.0}, "lowest_empty_state_shares": {"O": 0.55, "Si": 0.08, "Hf": 0.26, "Be": 0.03, "Th": 0.08}, "threshold_shift_V": -2.043, "largest_force_left_eV_per_angstrom": 0.095, "dopants": {"Be": {"effective_coordination_number": 2.91, "oxygen_bond_angstrom": 1.552, "share_of_its_oxygens_on_Si": 0.4, "share_of_its_oxygens_on_Hf": 0.6}, "Th": {"effective_coordination_number": 5.72, "oxygen_bond_angstrom": 2.366, "share_of_its_oxygens_on_Si": 0.25, "share_of_its_oxygens_on_Hf": 0.75}}, "Si_O_Si_bridges": 44, "oxygens_on_one_Si": 8, "O_O_bonds": 0}, "structure_from_the_learned_potentials": {"cell_angstrom": [10.5, 10.5, 28.0], "elements": "O O O O Si O O Si O Si O Si O O O O O Si Si O O Si Si Si O Si O O O Si O O O Si Si O O O Si O Si O O Si O Si O O Si O O O O O Si O O O O O O Si O Si Si O O O Si O O Si O O Hf O O O O O Hf O Hf Hf O O O Hf Hf O Hf Hf O O Hf Hf O O O O O O O O O Hf O O Hf Hf O O O O O O O Hf O O O Hf Hf Hf O Hf Hf O O O Hf O O O Hf O O O Hf O Hf O Hf O O O O O Be Th Be O Be Th O Be O O O Be O Be", "tags": "111010101100111010101010011111110101000001110000000000011001110011110001112212122212112122222111111122121221212212112121112111222212211221112122111111111111111111", "positions_angstrom": [[1.936, 7.059, 9.721], [7.408, 7.596, 10.013], [8.314, 2.001, 9.918], [5.884, 2.443, 5.568], [0.716, 1.917, 11.541], [0.564, 1.267, 5.482], [7.224, 2.694, 12.299], [8.22, 1.629, 8.368], [9.301, 6.253, 9.258], [4.29, 6.29, 12.667], [4.979, 0.571, 7.333], [3.121, 4.092, 7.75], [6.123, 8.827, 11.925], [0.649, 9.286, 9.921], [1.199, 8.271, 12.407], [8.508, 2.124, 5.328], [9.331, 9.305, 11.883], [9.2, 8.319, 5.945], [1.716, 8.49, 9.026], [8.0, 7.351, 5.339], [5.538, 0.738, 10.0], [5.835, 0.018, 8.586], [6.143, 7.489, 11.005], [1.862, 1.843, 8.845], [3.276, 1.653, 5.699], [4.395, 8.142, 8.876], [8.655, 4.438, 10.947], [3.13, 4.823, 9.213], [0.754, 5.071, 10.698], [2.263, 5.616, 10.325], [9.661, 6.668, 11.977], [5.841, 6.273, 12.069], [7.012, 6.582, 7.616], [9.706, 5.633, 10.684], [3.934, 6.487, 6.237], [3.197, 9.183, 9.133], [9.583, 1.3, 7.564], [5.411, 6.386, 5.543], [4.66, 1.943, 6.517], [0.157, 7.94, 5.296], [6.974, 6.236, 6.014], [0.945, 0.376, 11.995], [3.124, 1.596, 9.853], [8.419, 2.879, 11.243], [1.915, 0.639, 7.753], [9.534, 1.0, 5.961], [1.792, 3.168, 7.882], [2.84, 7.321, 5.378], [8.152, 7.243, 8.576], [7.395, 0.229, 8.18], [2.162, 9.77, 5.492], [4.149, 7.168, 7.679], [7.429, 4.682, 5.696], [3.195, 5.057, 6.462], [1.643, 8.293, 5.875], [3.928, 10.276, 11.827], [4.746, 7.325, 10.199], [9.048, 9.944, 5.694], [7.467, 2.858, 7.609], [7.305, 0.215, 18.195], [4.488, 2.247, 12.05], [4.807, 9.287, 12.79], [4.41, 3.12, 7.606], [1.981, 0.748, 6.108], [4.238, 1.088, 10.899], [0.633, 1.969, 9.906], [5.731, 8.944, 8.549], [1.863, 2.786, 12.188], [7.337, 3.072, 6.001], [9.196, 7.953, 7.548], [1.437, 8.235, 7.472], [0.385, 9.424, 11.538], [2.216, 2.379, 16.916], [0.77, 3.175, 18.886], [2.215, 0.49, 22.277], [0.463, 6.889, 22.701], [3.794, 8.089, 18.99], [2.219, 9.737, 20.692], [7.38, 2.922, 19.087], [5.716, 9.744, 20.689], [9.214, 0.491, 22.274], [5.716, 7.217, 20.89], [0.288, 2.187, 17.26], [5.715, 0.494, 22.273], [6.072, 2.857, 17.011], [7.141, 5.732, 18.836], [5.715, 1.967, 20.883], [5.55, 7.039, 18.722], [7.467, 8.331, 21.173], [7.466, 4.449, 22.646], [5.715, 5.744, 22.278], [0.467, 3.076, 21.175], [3.967, 4.448, 22.649], [0.657, 8.012, 16.17], [4.75, 5.851, 16.016], [4.328, 2.319, 15.83], [4.424, 5.599, 18.092], [4.85, 0.68, 16.977], [6.584, 5.149, 15.969], [3.688, 4.156, 16.296], [0.466, 4.446, 22.646], [9.216, 7.212, 20.88], [0.333, 8.431, 18.93], [7.469, 6.891, 22.7], [7.669, 8.101, 19.004], [7.466, 3.081, 21.172], [2.216, 7.21, 20.886], [4.108, 2.819, 19.036], [3.964, 8.329, 21.176], [7.527, 4.275, 17.524], [7.466, 9.699, 22.648], [0.464, 9.696, 22.643], [1.687, 5.778, 17.985], [2.216, 1.96, 20.885], [0.156, 1.602, 15.078], [3.198, 7.501, 16.111], [3.964, 6.889, 22.704], [1.992, 7.633, 17.989], [9.217, 1.963, 20.885], [3.119, 5.704, 11.701], [9.198, 4.828, 14.547], [2.664, 4.01, 18.249], [3.965, 3.08, 21.174], [2.057, 8.079, 14.621], [4.264, 5.572, 14.065], [9.05, 9.59, 18.572], [2.215, 5.74, 22.278], [5.715, 4.495, 20.691], [3.965, 1.64, 22.701], [3.967, 9.698, 22.65], [9.9, 9.937, 15.464], [7.465, 1.641, 22.698], [9.213, 9.74, 20.69], [1.421, 9.99, 14.721], [5.867, 1.693, 18.631], [9.217, 4.489, 20.688], [0.466, 1.638, 22.704], [8.648, 8.884, 16.686], [9.7, 6.541, 15.446], [5.798, 2.463, 14.412], [9.215, 5.742, 22.272], [9.022, 6.056, 17.261], [0.467, 8.326, 21.172], [2.218, 4.488, 20.693], [5.784, 7.667, 16.828], [9.056, 3.125, 16.717], [0.939, 6.462, 14.127], [8.212, 0.455, 15.016], [8.292, 6.689, 18.491], [6.441, 9.736, 16.16], [1.603, 1.064, 14.65], [9.721, 2.371, 12.128], [3.088, 2.359, 12.938], [8.525, 2.76, 14.517], [10.284, 0.262, 17.385], [9.072, 8.074, 12.697], [2.979, 1.748, 14.335], [3.878, 7.904, 13.049], [9.125, 8.101, 14.246], [5.807, 2.48, 12.908], [5.208, 9.827, 14.223], [0.551, 6.884, 12.707]]}, "structure_after_r2SCAN": {"cell_angstrom": [10.5, 10.5, 28.0], "elements": "O O O O Si O O Si O Si O Si O O O O O Si Si O O Si Si Si O Si O O O Si O O O Si Si O O O Si O Si O O Si O Si O O Si O O O O O Si O O O O O O Si O Si Si O O O Si O O Si O O Hf O O O O O Hf O Hf Hf O O O Hf Hf O Hf Hf O O Hf Hf O O O O O O O O O Hf O O Hf Hf O O O O O O O Hf O O O Hf Hf Hf O Hf Hf O O O Hf O O O Hf O O O Hf O Hf O Hf O O O O O Be Th Be O Be Th O Be O O O Be O Be", "tags": "111010101100111010101010011111110101000001110000000000011001110011110001112212122212112122222111111122121221212212112121112111222212211221112122111111111111111111", "positions_angstrom": [[1.964, 7.043, 9.702], [7.432, 7.62, 9.997], [8.326, 1.975, 9.91], [5.884, 2.443, 5.568], [0.722, 1.885, 11.545], [0.564, 1.267, 5.482], [7.212, 2.676, 12.247], [8.22, 1.629, 8.368], [9.287, 6.217, 9.214], [4.347, 6.214, 12.617], [4.979, 0.571, 7.333], [3.121, 4.092, 7.75], [6.132, 8.807, 11.894], [0.652, 9.276, 9.899], [1.218, 8.208, 12.346], [8.508, 2.124, 5.328], [9.351, 9.266, 11.863], [9.2, 8.319, 5.945], [1.73, 8.479, 9.029], [8.0, 7.351, 5.339], [5.543, 0.732, 9.994], [5.835, 0.018, 8.586], [6.166, 7.472, 10.983], [1.862, 1.843, 8.845], [3.276, 1.653, 5.699], [4.407, 8.142, 8.872], [8.685, 4.395, 10.888], [3.163, 4.82, 9.193], [0.777, 5.029, 10.609], [2.285, 5.597, 10.306], [9.688, 6.622, 11.904], [5.895, 6.225, 12.005], [7.012, 6.582, 7.616], [9.73, 5.588, 10.629], [3.934, 6.487, 6.237], [3.207, 9.178, 9.128], [9.583, 1.3, 7.564], [5.411, 6.386, 5.543], [4.66, 1.943, 6.517], [0.157, 7.94, 5.296], [6.974, 6.236, 6.014], [0.966, 0.342, 11.983], [3.133, 1.577, 9.829], [8.436, 2.854, 11.237], [1.915, 0.639, 7.753], [9.534, 1.0, 5.961], [1.792, 3.168, 7.882], [2.84, 7.321, 5.378], [8.152, 7.243, 8.576], [7.395, 0.229, 8.18], [2.162, 9.77, 5.492], [4.149, 7.168, 7.679], [7.429, 4.682, 5.696], [3.195, 5.057, 6.462], [1.643, 8.293, 5.875], [3.932, 10.222, 11.79], [4.777, 7.303, 10.168], [9.048, 9.944, 5.694], [7.467, 2.858, 7.609], [7.39, -0.048, 18.096], [4.484, 2.218, 12.011], [4.806, 9.232, 12.766], [4.41, 3.12, 7.606], [1.981, 0.748, 6.108], [4.23, 1.053, 10.887], [0.637, 1.946, 9.902], [5.735, 8.946, 8.525], [1.877, 2.762, 12.163], [7.337, 3.072, 6.001], [9.196, 7.953, 7.548], [1.437, 8.235, 7.472], [0.406, 9.386, 11.529], [2.319, 2.136, 16.819], [0.868, 2.929, 18.785], [2.324, 0.229, 22.173], [0.571, 6.628, 22.597], [3.921, 7.84, 18.892], [2.327, 9.476, 20.588], [7.479, 2.646, 18.991], [5.824, 9.483, 20.585], [9.323, 0.231, 22.171], [5.824, 6.956, 20.786], [0.378, 1.976, 17.147], [5.824, 0.233, 22.169], [6.2, 2.564, 16.91], [7.265, 5.491, 18.789], [5.824, 1.706, 20.779], [5.679, 6.811, 18.634], [7.575, 8.07, 21.069], [7.574, 4.188, 22.542], [5.823, 5.483, 22.174], [0.575, 2.816, 21.071], [4.075, 4.187, 22.545], [0.735, 7.828, 16.104], [4.879, 5.614, 15.949], [4.386, 2.067, 15.79], [4.587, 5.349, 18.008], [4.921, 0.42, 16.931], [6.691, 4.84, 15.865], [3.803, 3.922, 16.214], [0.574, 4.186, 22.542], [9.324, 6.951, 20.776], [0.431, 8.186, 18.832], [7.577, 6.63, 22.596], [7.782, 7.857, 18.899], [7.575, 2.82, 21.068], [2.324, 6.949, 20.783], [4.212, 2.571, 18.919], [4.073, 8.068, 21.073], [7.599, 4.035, 17.499], [7.574, 9.438, 22.544], [0.572, 9.435, 22.539], [1.828, 5.546, 17.874], [2.324, 1.699, 20.781], [0.211, 1.401, 15.002], [3.283, 7.275, 16.061], [4.072, 6.629, 22.601], [2.114, 7.401, 17.922], [9.325, 1.702, 20.781], [3.163, 5.644, 11.658], [9.243, 4.672, 14.471], [2.754, 3.762, 18.177], [4.073, 2.819, 21.07], [2.128, 7.892, 14.608], [4.354, 5.452, 13.988], [9.18, 9.328, 18.49], [2.323, 5.479, 22.174], [5.823, 4.234, 20.587], [4.073, 1.379, 22.597], [4.075, 9.437, 22.546], [9.98, 9.78, 15.382], [7.573, 1.38, 22.594], [9.321, 9.479, 20.586], [1.514, 9.814, 14.66], [5.956, 1.42, 18.558], [9.325, 4.228, 20.585], [0.574, 1.377, 22.6], [8.744, 8.666, 16.58], [9.74, 6.369, 15.374], [5.827, 2.301, 14.333], [9.324, 5.482, 22.168], [9.124, 5.843, 17.19], [0.575, 8.065, 21.068], [2.326, 4.228, 20.59], [5.908, 7.403, 16.71], [9.146, 2.947, 16.649], [0.99, 6.323, 14.031], [8.262, 0.288, 14.968], [8.418, 6.441, 18.441], [6.561, 9.531, 16.106], [1.657, 0.886, 14.567], [9.725, 2.324, 12.108], [3.096, 2.316, 12.919], [8.414, 2.627, 14.536], [10.35, 0.065, 17.313], [9.1, 8.002, 12.637], [3.014, 1.596, 14.251], [3.921, 7.814, 12.976], [9.18, 7.961, 14.165], [5.808, 2.415, 12.848], [5.202, 9.733, 14.207], [0.569, 6.832, 12.664]]}, "run_times": ["melt and quench of 2 cells with the learned potential PET-MAD, 64 runs (162 atoms): 2,350 to 7,315 s each on 4 vCPUs (AMD EPYC, Intel Xeon).", "r²SCAN relaxation, 128 runs (162 atoms): 141 to 1,270 s each on 16 vCPUs (AMD EPYC, Intel Xeon).", "HSE06 single point, 4 runs (162 atoms): 645 to 1,052 s each on 16 vCPUs (AMD EPYC, Intel Xeon)."]}